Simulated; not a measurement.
{"formula": "La5Sn2NTe", "space_group": "P4/mmm", "property": "relaxed structure and formation energy", "method": {"name": "r²SCAN+rVV10", "program": "dft", "known_error": "On compounds with a large volume per atom in our tests, it missed measured formation enthalpies by 0.06 eV per atom and volumes by 1.7% on average. Its competing phases and elements may have used any of our builds. Put on one zero, their energies agreed within 0.13 meV per atom in nine of ten, but about one magnetic run in fifty ended in another state."}, "notes": ["A learned potential took the relaxation's first steps, and DFT finished it. No distortion of lower symmetry was looked for, except any that an order of spins or orbitals brings, so the crystal may be unstable against one.", "The values with spin–orbit coupling rest on a further run, with no atom moved and the spins started along c. All the others leave it out.", "The hull is built from a list of measured and predicted phases of these elements, in the same method. Most of those were relaxed by a learned potential and then loosely by DFT, which in a few left the potential's cell as it was.", "The states at the Fermi level are averaged over about 0.1 eV.", "A label such as La1 counts that element's sites, in the structure's order.", "Our list of phases has no other structure of this formula, so none was compared."], "caution": "Some of these results are doubtful; see the notes after them.", "values": {"formation_energy_eV_per_atom": -1.228, "energy_above_hull_meV_per_atom": 75, "cohesive_energy_eV_per_atom": 5.16, "band_gap_eV": 0.0, "states_at_fermi_level_per_eV_per_atom": 0.86, "unenhanced_sommerfeld_coefficient_mJ_per_K2_per_mol_of_atoms": 2.02, "density_g_per_cm3": 6.33, "volume_Å3_per_atom": 31.28, "magnetic_order": "ferromagnetic", "kind_of_order_is_decided_in_this_method": false, "net_moment_μB_per_formula_unit": 0.35, "formation_energy_with_spin_orbit_eV_per_atom": -1.229, "band_gap_with_spin_orbit_eV": 0.0, "dimensions_of_bonding": 3, "is_polar": false, "nearest_neighbours_Å": {"La–N": 2.44, "La–Te": 3.13, "La–Sn": 3.41}, "neighbours": {"La1": "2 Sn at 3.41 Å and 4 Te at 3.44 Å", "La2": "2 N at 2.44 Å (180° apart), 8 La (4 at 3.44 and 4 at 3.71 Å) and 4 Sn at 3.51 Å", "La3": "1 N at 2.80 Å, 1 Te at 3.13 Å, 4 Sn at 3.46 Å and 4 La at 3.71 Å", "Sn": "9 La (1 at 3.41, 4 at 3.46 and 4 at 3.51 Å)", "N": "6 La (4 at 2.44 and 2 at 2.80 Å) [NLa₆ octahedron, uneven bonds]", "Te": "6 La (2 at 3.13 and 4 at 3.44 Å)"}, "lowest_mixture_of_other_formulas": [{"formula": "La3SnN", "space_group": "Pm-3m", "share_of_atoms": 0.455, "formation_energy_eV_per_atom": -1.186, "structure_is_from": "the Materials Project"}, {"formula": "La3SnTe2", "space_group": "C2/c", "share_of_atoms": 0.242, "formation_energy_eV_per_atom": -1.605, "structure_is_from": "Alexandria"}, {"formula": "La4Sn3", "space_group": "I-43d", "share_of_atoms": 0.212, "formation_energy_eV_per_atom": -0.941, "structure_is_by_analogy": true}, {"formula": "La4N2Te3", "space_group": "Pnma", "share_of_atoms": 0.091, "formation_energy_eV_per_atom": -1.927, "structure_is_from": "the Materials Project"}], "energy_above_that_mixture_meV_per_atom": 75}, "structure": {"cell": {"a": 4.871, "c": 11.864}, "sites": [["La", "1a", 0, 0, 0], ["La", "2e", 0, 0.5, 0.5], ["La", "2h", 0.5, 0.5, 0.2636], ["Sn", "2g", 0, 0, 0.2875], ["N", "1d", 0.5, 0.5, 0.5], ["Te", "1c", 0.5, 0.5, 0]], "relaxed_in": "r²SCAN+rVV10", "before_relaxation": {"source": "a calculated one from the Alexandria database", "space_group": "P4/mmm", "cell": {"a": 4.897, "c": 11.88}, "sites": [["La", "1a", 0, 0, 0], ["La", "2e", 0, 0.5, 0.5], ["La", "2h", 0.5, 0.5, 0.2651], ["Sn", "2g", 0, 0, 0.2871], ["N", "1d", 0.5, 0.5, 0.5], ["Te", "1c", 0.5, 0.5, 0]]}}, "notes_on_the_results": {"notes": ["Through its 4 Te, La1 shares edges with 4 La, and corners with 12 La (La–Te–La 90 to 180°). Through its 2 N, La2 shares corners with 10 La (La–N–La 90 to 180°). Through its 1 N and 1 Te, La3 shares corners with 10 La (La–N/Te–La 90 to 180°). That count leaves out Sn.", "The formation energy is relative to double hcp La, grey Sn, N₂ molecules and trigonal Te.", "The magnetic order is undecided, since the lowest states are too close to rank with confidence. DFT often gives a metal weak moments that the real one lacks, so this one's may not be real.", "Its states at the Fermi level have no value with spin–orbit coupling, since the ground state and the further runs with it and without it don't all have the same net moment, which may or may not be the coupling's doing."]}, "run_times": {"relaxation_and_ground_state": ["The learned potential PET-MAD, first guess at the structure, which DFT may not use (9 atoms): 13 s on 4 vCPUs (AMD EPYC).", "r²SCAN+rVV10 single point, 6 runs (9 atoms): from 10 s (100 k-points, light settings) to 56 s (100 k-points, spin-polarised, light settings) on 4 vCPUs (AMD EPYC), summing to 2.1 min.", "r²SCAN+rVV10 single point, 4 runs (spin-polarised): from 16 s (18 atoms, 50 k-points, light settings) to 18 s (9 atoms, 294 k-points) on 16 vCPUs (AMD EPYC), summing to 67 s.", "r²SCAN+rVV10 relaxation, 2 runs (9 atoms, 128 k-points, spin-polarised, 4 steps): 18 to 24 s each on 16 vCPUs (AMD EPYC).", "r²SCAN+rVV10 single point with band energies (9 atoms, 294 k-points, bands at 102 k-points, spin-polarised): 24 s on 16 vCPUs (Intel Xeon).", "r²SCAN+rVV10 single point with density of states (9 atoms, 72 k-points, 576-point k-mesh for the density of states, spin-polarised): 15 s on 16 vCPUs (Intel Xeon).", "r²SCAN+rVV10+SOC single point with density of states (9 atoms, 72 k-points, 576-point k-mesh for the density of states): 63 s on 16 vCPUs (AMD EPYC).", "Together these used 66 vCPU-minutes."]}}